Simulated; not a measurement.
{"formula": "ZrMo2", "space_group": "Fd-3m", "property": "the thermal expansion, the Grüneisen parameter, and the volume and bulk modulus when warm", "method": {"name": "quasi-harmonic phonons, starting from the crystal as relaxed in r²SCAN", "program": "The DFT code; the learned potential PET-OMAD; the learned potential PET-MAD; the learned potential PET-OMat", "settings": {"functional": "PBEsol", "axes": false}, "run_in": "PBEsol", "by_quantity": ["bulk modulus: PBEsol, Reuss's bound at 300 K, on the crystal relaxed again in that", "Grüneisen parameter, linear thermal expansion: PBEsol, quasi-harmonic to first order, at 300 K, on the crystal relaxed again in that", "heat capacity: PBEsol, quasi-harmonic to first order, at constant pressure, with the electrons' part, if any, at 300 K, on the crystal relaxed again in that", "mean linear thermal expansion: PBEsol, quasi-harmonic to first order, on the crystal relaxed again in that"], "in_general": "Phonons at a few wavevectors are calculated with the crystal pulled and pushed, after relaxing it in the chosen functional. Grüneisen's relation gives the expansion, at the volume of 0 K. Further anharmonicity and magnetic disorder are left out. For 50 simple crystals at 300 K, PBEsol and r²SCAN were typically 5–10% off measurement, and one time in ten a quarter off (Adachi, 2009; Corruccini and Gniewek, 1961; others). The DFT code gives the forces and stresses. Our own scripts take the compliance and the phonons by finite differences, and sum over the modes. Learned potentials, on structures that they relaxed, usually guide the choice of wavevectors and swelling.", "caveats": ["Learned potentials only chose its wavevectors and screened its stability.", "This first-order formula was chosen here over the full quasi-harmonic one because it matched measured expansions better, and this crystal may have been among those compared."]}, "structure": {"origin_choice": 2, "cell": {"a": 7.597}, "sites": [["Zr", "8a", 0.125, 0.125, 0.125], ["Mo", "16d", 0.5, 0.5, 0.5]], "relaxed_in": "r²SCAN", "starting_structure": "a measured one from the Crystallography Open Database"}, "values": {"mean_linear_thermal_expansion_at_300_K_by_PBEsol_in_10⁻⁶/K": 5.0, "mean_linear_thermal_expansion_from_300_to_1000_K_by_PBEsol_in_10⁻⁶/K": 5.3, "mean_Grüneisen_parameter_at_300_K_by_PBEsol": 1.37, "thermal_pressure_coefficient_at_300_K_by_PBEsol_in_MPa/K": 3.03, "Reuss_bulk_modulus_at_300_K_by_PBEsol_in_GPa": "199.3 (and 202.6 at 0 K without vibrations)", "heat_capacity_at_constant_pressure_at_300_K_by_PBEsol_in_J/(K·mol_of_atoms)": 24.0, "volume_at_300_K_with_vibrations_by_PBEsol_in_Å³_per_atom": "17.91 (and 17.82 without them)", "mean_linear_thermal_expansion_at_300_K_in_the_full_quasi-harmonic_approximation_by_PBEsol_in_10⁻⁶/K": 5.1, "share_of_the_positive_part_of_the_expansion_at_300_K_that_modes_with_a_negative_Grüneisen_parameter_cancel_by_PBEsol_in_%": 0}, "notes_on_the_results": {"notes": ["Thermal expansion, quasi-harmonic to first order, in the DFT code with PBEsol, after relaxing the crystal again in that method, to 17.82 Å³ per atom. The phonons are frozen waves at 3 special wavevectors, in supercells of up to 24 atoms, with the crystal pulled and pushed by up to 0.8%. The wavevectors were chosen by the learned potentials PET-OMAD and PET-MAD, which give 4.7 and 10.7 × 10⁻⁶/K for the mean coefficient, on structures that the potentials relaxed and DFT didn't. In our tests such a set typically missed a denser one's mean coefficient by 1%, and one time in ten by 4%.", "At 300 K the mean linear coefficient is 5.0 × 10⁻⁶/K. The mean coefficient is 3.1 at 100 K, 4.6 at 200 K, 5.2 at 400 K, 5.3 at 500 K, 5.4 at 700 K, 5.4 at 1000 K and 5.5 at 1300 K, and averages 5.3 from 300 to 1000 K. The modes and the stiffness are kept as at 0 K, so a real crystal's coefficient usually rises further when hot.", "At 300 K the coefficient is the mean Grüneisen parameter, 1.37, times the heat capacity, 2.22 J/(K cm³), over three times the bulk modulus, 201.2 GPa by Reuss's bound, all at the volume that zero-point motion gives at 0 K. The first two multiply to the thermal pressure coefficient, by which the pressure rises at fixed volume: 3.03 MPa/K. The full quasi-harmonic approximation, which lets the crystal soften as it swells and here, as a simplification, takes each frequency as a straight line in the strain, gives 5.1 × 10⁻⁶/K, which is no surer.", "The lowest third of the modes, at 124 cm⁻¹ on average and with 56% of their kinetic energy on Mo, have a Grüneisen parameter of 1.13, and add 1.4 × 10⁻⁶/K to the mean coefficient. For the middle third (175 cm⁻¹, 65% on Mo) those are 1.15 and 1.4, and for the highest (230 cm⁻¹, 78% on Mo) 1.88 and 2.2. In our test, a finer set of wavevectors typically moved such a parameter by under 0.1, but by up to 0.4, and a frequency by up to 6%. No mode at these wavevectors has a negative Grüneisen parameter.", "Zero-point motion changes the static crystal's volume by +0.22%, and warming to 300 K by a further +0.30%, which makes 17.91 Å³ per atom. That takes the bulk modulus from the static crystal's 202.6 GPa to 199.3. The heat capacity at 300 K is 23.8 J/(K·mol of atoms) at constant volume, and 24.0 at constant pressure. Of each, 0.4 is the electrons'.", "The calculated modes' frequencies follow, in cm⁻¹ at the volume of 0 K, with each one's Grüneisen parameter under an even pressure in brackets. At q = (1/2, 0, 0), which stands for 25.0% of the zone: 2 × 62 (0.94), 118 (1.64), 2 × 160 (1.15), 162 (1.58), 171 (1.16), 173 (0.46), 2 × 173 (0.78), 2 × 186 (1.49), 195 (1.52), 216 (1.82), 2 × 229 (1.94), 246 (2.01), 310 (2.05). At q = (1/2, 1/2, 0), which stands for 50.0% of the zone: 81 (0.97), 87 (1.04), 142 (1.46), 143 (1.07), 146 (1.30), 156 (0.99), 164 (1.54), 172 (0.64), 172 (1.05), 173 (0.71), 175 (1.48), 191 (1.46), 197 (1.72), 213 (1.86), 215 (1.84), 223 (1.93), 236 (1.92), 296 (2.03). At W, which stands for 25.0% of the zone: 2 × 126 (1.51), 2 × 134 (0.90), 2 × 138 (1.05), 2 × 140 (1.00), 2 × 176 (1.00), 2 × 186 (1.53), 2 × 205 (1.88), 2 × 213 (1.73), 2 × 257 (2.03). Here q is in the reciprocal axes of the conventional cell.", "In DFT the crystal is stable at the wavevectors that were calculated, near the volume that zero-point motion gives it, and hasn't been tested elsewhere. The electrons are smeared by 0.25 eV, which can hide an instability that comes from states near the Fermi level. The crystal is stable throughout the zone in the learned potentials PET-OMAD, PET-MAD and PET-OMat, on structures that the potentials relaxed and DFT didn't. Left out are defects, melting and other changes of phase, and any anharmonicity beyond the modes' shift with strain."], "on_the_method": {"caveats": ["The wavevectors were chosen by the learned potentials PET-OMAD and PET-MAD, which give 4.7 and 10.7 × 10⁻⁶/K for the mean coefficient, on structures that the potentials relaxed and DFT didn't. In our tests such a set typically missed a denser one's mean coefficient by 1%, and one time in ten by 4%.", "For the middle third (175 cm⁻¹, 65% on Mo) those are 1.15 and 1.4, and for the highest (230 cm⁻¹, 78% on Mo) 1.88 and 2.2. In our test, a finer set of wavevectors typically moved such a parameter by under 0.1, but by up to 0.4, and a frequency by up to 6%."]}}, "run_times": {"this_calculation": ["PBEsol single point, 8 runs (6 atoms): from 1 s (5×5×5 k-mesh) to 4 s (1,024 k-points) on 4 vCPUs, summing to 23 s.", "PBEsol single point, 14 runs (24 atoms): from 12 s to 37 s (both of those: 80 k-points) on 16 vCPUs, summing to 3.9 min.", "PBEsol relaxation (6 atoms, 7×7×7 k-mesh, 5 steps): 7 s on 4 vCPUs (AMD EPYC).", "The learned potential PET-OMAD, relaxation, and quasi-harmonic phonons in supercells (6-atom unit cell): 53 s on 4 vCPUs (AMD EPYC).", "The learned potential PET-MAD, relaxation, and quasi-harmonic phonons in supercells (6-atom unit cell): 65 s on 4 vCPUs (AMD EPYC).", "The learned potential PET-OMat, relaxation, and quasi-harmonic phonons in supercells (6-atom unit cell): 53 s on 4 vCPUs (AMD EPYC).", "Together these used 75 vCPU-minutes."]}}